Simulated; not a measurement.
{"formula": "Hf0.938Mo0.062O2", "space_group": "P2_1/c", "property": "random alloy", "of": {"alloy": "Hf1-xMoxO2", "x": 0.062}, "method": {"name": "r²SCAN on a special quasirandom cell of 48 atoms, at 0 K and without the entropy of mixing; the gap is HSE06's without spin–orbit coupling, from that cell's highest filled level to its lowest empty one", "program": "The DFT code, and icet 4.0 for the arrangement", "known_error": "In our one test on a magnet of a 4d or 5d metal HSE06's gap was about 2 eV wider than the measured one, and in 44 magnetic insulators of 3d metals it missed by 0.7 eV on average."}, "notes": ["The gap is that of one small arrangement, whose outermost levels may lie on a few atoms, so it can differ in a larger cell.", "In our tests two codes' mixing energies differed by up to 1.3 meV per atom, which here would be 0.07 eV in the interaction parameter.", "Without a U, r²SCAN's gap in a compound with moments on an open d shell can be several times too narrow, or missing.", "r²SCAN can choose the wrong magnetic order for an end member, or give one to a crystal that really has none.", "The cell holds a single Mo atom, so it shows an isolated impurity and no clusters.", "The distances are means over each shared site's 7 nearest atoms.", "The formation energy is relative to hcp Hf, bcc Mo and O₂ molecules."], "values": {"band_gap_eV": 3.25, "mixing_energy_meV_per_atom": 4.6, "interaction_parameter_eV_per_shared_site": 0.234, "formation_energy_eV_per_atom": -3.681, "net_spin_moment_μB_per_atom": 0.04, "mean_sizes_of_spin_moments_in_atomic_spheres_μB": {"Mo": 1.08}, "density_g_per_cm3": 9.9, "volume_Å3_per_atom": 11.48, "volume_above_vegards_law_percent": 0.1, "mean_nearest_neighbour_distances_Å": {"Hf–O": 2.14, "Mo–O": 2.11}}, "structure": {"cell": {"a": 5.111, "b": 5.173, "c": 5.288, "beta": 99.69}, "sites": [[{"Hf": 0.938, "Mo": 0.062}, "4e", 0.2236, 0.0422, 0.2925], ["O", "4e", 0.052, 0.7424, 0.52], ["O", "4e", 0.4311, 0.1673, 0.6549]], "relaxed_in": "r²SCAN", "starting_structure": "one between the relaxed HfO2 and MoO2, both begun in the structure of HfO2, which is a measured one from the Crystallography Open Database"}, "ground_state": {"method": "r²SCAN", "program": "dft", "energy_above_hull_meV_per_atom": 15}, "notes_on_the_results": {"notes": ["Among measured and predicted phases the hull is of HfO2 (P2_1/c) and another form of MoO2 (P2_1/c), and lies 10 meV per atom below the end members in this structure, from which the mixing energy is taken.", "The cell's spins were started in the antiferromagnetic order that was found for MoO2. No other start was tried, so a lower state may exist, and a real alloy's spins may be disordered. The mixing energy is taken from each end member's own lowest state, which for HfO2 has no moments.", "One atom has most of the cell's spin, so the net moment is an isolated impurity's, and tells of no order.", "The structure is the supercell's average, in HfO2's symmetry, and the atoms lie up to 0.06 Å from its sites. A learned potential took the relaxation's first steps, and DFT finished it."]}, "run_times": {"this_property": ["r²SCAN single point, 3 runs (12 atoms): from 9 s (48 k-points) to 20 s (280 k-points) on 4 vCPUs (Intel Xeon), summing to 43 s.", "r²SCAN relaxation (12 atoms, 72 k-points, 6 steps): 15 s on 4 vCPUs (Intel Xeon).", "r²SCAN single point with band energies (12 atoms, 72 k-points, bands at 147 k-points): 8 s on 16 vCPUs (Intel Xeon).", "r²SCAN single point with band energies, 3 runs (12 atoms, 72 k-points): from 9 s (bands at 10 k-points) to 12 s (bands at 11 k-points) on 4 vCPUs (Intel Xeon), summing to 32 s.", "r²SCAN+SOC single point with band energies (12 atoms, 48 k-points, bands at 15 k-points): 9 s on 16 vCPUs (Intel Xeon).", "The learned potential PET-MAD, first guess at the structure, which DFT may not use (12 atoms): 16 s on 4 vCPUs (Intel Xeon).", "r²SCAN single point, 19 runs (12 atoms): from 8 s (90 k-points, light settings) to 41 s (126 k-points, spin-polarised, light settings) on 4 vCPUs (Intel Xeon), summing to 6.4 min.", "r²SCAN single point, 19 runs: from 7 s (12 atoms, 126 k-points, spin-polarised, light settings) to 5.5 min (48 atoms, 80 k-points, spin-polarised) on 16 vCPUs (Intel Xeon), summing to 8.8 min.", "r²SCAN relaxation, 8 runs: from 9 s (12 atoms, 80 k-points, spin-polarised, 2 steps) to 3.7 min (48 atoms, 36 k-points, spin-polarised, 6 steps) on 16 vCPUs (Intel Xeon), summing to 5.7 min.", "r²SCAN single point with band energies, 7 runs (spin-polarised): from 14 s (12 atoms, 300 k-points, bands at 15 k-points) to 7.8 min (48 atoms, 80 k-points, bands at 98 k-points) on 16 vCPUs (Intel Xeon), summing to 21 min.", "The learned potential PET-OMat, relaxations of the shaken end members, with the choice of their supercell (48 atoms): 33 s on 4 vCPUs (Intel Xeon).", "icet and the learned potential PET-OMat, search for a special quasirandom structure, and its relaxation to start DFT from (48 atoms): 30 s on 4 vCPUs (Intel Xeon).", "HSE06 single point with band energies (48 atoms, 12 k-points, bands at 3 k-points, spin-polarised): 3.5 min on 32 vCPUs (Intel Xeon).", "Together these used 12 vCPU-hours.", "Of these, the runs added for a random alloy's supercell (methods run: r²SCAN, a learned potential, HSE06) used 12 vCPU-hours.", "A calculation may also rest on runs that weren't added for it.", "Its runs, timed or not, include those on its pure end members."]}}